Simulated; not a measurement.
{"formula": "BiCdS2Cl", "space_group": "Pnma", "property": "lattice thermal conductivity", "of": {"temperature_K": 300}, "method": {"name": "the phonons' Boltzmann equation with three-phonon, four-phonon and isotope scattering, and wave-like tunnelling between branches, on forces from r²SCAN", "program": "The DFT code, phono3py 4.13 and FourPhonon 1.3, with our own scripts for the force constants", "known_error": "In our test of r²SCAN near 300 K on 7 crystals with such strongly damped phonons, it was typically a factor of 1.4 from the measured value, and mostly too low."}, "notes": ["The conductivity is a mean over directions, for the perfect lattice as it is at 0 K, whether or not that survives to this temperature.", "The force constants were fitted to the forces in 70 randomly displaced supercells, with Born charges found by perturbation theory with r²SCAN.", "The strongest bonds set the cubic forces' share, which says little of a loosely held atom.", "The carriers' medians are weighted by the heat that each mode carries, and that of the free path needn't be the product of the other two. These medians follow whichever modes still carry the heat, so more scattering can raise them.", "Branches are counted from the lowest at each wavevector.", "The phonons' mesh has 325 wavevectors, and a listed mode's share of the heat is that of all its equivalent wavevectors together. The modes nearest Γ also stand for the longer waves that the mesh misses, so their shares, and those of the lowest frequencies, depend on the mesh.", "Tunnelling between branches is in the conductivity, and is left out of the shares of the heat and of the medians.", "Wavevectors q are in the reciprocal axes of the conventional cell.", "The vibrations are calculated without spin–orbit coupling, which can shift them with such heavy atoms.", "The remaining notes are on the crystal's structure and ground state.", "Without spin–orbit coupling, the gap in r²SCAN of a compound of Pb, Bi or Po can be far wider than the real one, as it is in PbTe and Bi₂Te₃.", "With spin–orbit coupling a gap in r²SCAN is usually too narrow, so it needn't be nearer the real one than the gap without."], "caution": "Some of these results are doubtful; see the notes after them.", "values": {"conductivity_W_per_m_K": 1.1, "conductivity_by_axis_W_per_m_K": {"a": 0.91, "b": 1.6, "c": 0.85}, "isotopically_pure_conductivity_W_per_m_K": 1.1, "conductivity_in_100_nm_grains_W_per_m_K": 0.92, "conductivity_by_axis_within_one_100_nm_grain_W_per_m_K": {"a": 0.74, "b": 1.4, "c": 0.65}, "frequency_below_which_heat_is_carried_in_100_nm_grains_cm-1": {"50%": 36, "90%": 138}, "percent_of_heat_by_the_lowest_three_branches_in_100_nm_grains": 48, "lattice_thermal_diffusivity_mm2_per_s": 0.7, "isochoric_heat_capacity_MJ_per_m3_K": 1.62, "heat_carriers": {"median_free_path_nm": 16, "median_speed_km_per_s": 1.5, "median_lifetime_ps": 11, "percent_of_heat_capacity_that_carries_half_the_heat": 0.86}, "frequency_below_which_heat_is_carried_cm-1": {"50%": 30, "90%": 112}, "percent_of_heat_by_frequency_cm-1": {"0 to 20": 26, "20 to 40": 40, "40 to 60": 12, "60 to 80": 8, "80 to 100": 3, "100 to 120": 2, "120 to 140": 2, "140 to 160": 1, "160 to 180": 2, "over 180": 5}, "percent_of_heat_by_branch": {"1": 24, "2": 16, "3": 18, "4": 6, "5": 2, "6": 2, "7 to 60": 32}, "modes_that_carry_the_most_heat": [{"branch": 3, "at": "q = (0, 1/13, 0)", "equivalent_wavevectors": 2, "frequency_cm-1": 24, "speed_km_per_s": 3.5, "lifetime_ps": 23, "percent_of_heat": 3.2}, {"branch": 3, "at": "q = (0, 0, 1/5)", "equivalent_wavevectors": 2, "frequency_cm-1": 16, "speed_km_per_s": 2.9, "lifetime_ps": 43, "percent_of_heat": 3.1}, {"branch": 1, "at": "q = (0, 1/13, 0)", "equivalent_wavevectors": 2, "frequency_cm-1": 12, "speed_km_per_s": 1.9, "lifetime_ps": 73, "percent_of_heat": 2.9}, {"branch": 1, "at": "q = (0, 0, 1/5)", "equivalent_wavevectors": 2, "frequency_cm-1": 10, "speed_km_per_s": 1.9, "lifetime_ps": 86, "percent_of_heat": 2.7}, {"branch": 2, "at": "q = (0, 1/13, 1/5)", "equivalent_wavevectors": 4, "frequency_cm-1": 15, "speed_km_per_s": 1.8, "lifetime_ps": 42, "percent_of_heat": 2.5}, {"branch": 1, "at": "q = (0, 1/13, 1/5)", "equivalent_wavevectors": 4, "frequency_cm-1": 15, "speed_km_per_s": 1.8, "lifetime_ps": 42, "percent_of_heat": 2.3}, {"branch": 3, "at": "q = (1/5, 1/13, 0)", "equivalent_wavevectors": 4, "frequency_cm-1": 31, "speed_km_per_s": 2.9, "lifetime_ps": 14, "percent_of_heat": 2.2}, {"branch": 2, "at": "q = (1/5, 0, 0)", "equivalent_wavevectors": 2, "frequency_cm-1": 13, "speed_km_per_s": 1.8, "lifetime_ps": 53, "percent_of_heat": 2.1}], "heat_capacity_weighted_anharmonic_linewidth_percent_of_frequency": 5.1, "cubic_forces_at_classical_thermal_displacements_percent_of_harmonic": 19, "four_phonon_percent_of_heat_carrying_phonons_scattering": 11, "tunnelling_percent_of_conductivity": 20}, "structure": {"cell": {"a": 9.566, "b": 3.991, "c": 12.67}, "sites": [["Bi", "4c", 0.1952, 0.25, 0.0278], ["Cd", "4c", 0.4984, 0.25, 0.7624], ["S", "4c", 0.2538, 0.25, 0.6685], ["S", "4c", 0.447, 0.25, 0.3886], ["Cl", "4c", 0.0701, 0.25, 0.3923]], "relaxed_in": "r²SCAN", "starting_structure": "a measured one from the Crystallography Open Database"}, "ground_state": {"method": "r²SCAN", "program": "dft", "energy_above_hull_meV_per_atom": 0, "magnetic_order": "none"}, "notes_on_the_results": {"notes": ["The conductivity would be 11% higher without four-phonon scattering, and 1% lower in the relaxation-time approximation.", "Our own correction for the longest sound waves, which phono3py's mesh samples poorly, gives 11% of the conductivity.", "The grains' walls are taken to scatter every phonon. The conductivity in grains includes 0.23 W/(m K) of tunnelling, which was calculated again with the walls' scattering added to the modes' widths. The values by axis within one grain include tunnelling.", "Tunnelling isn't calculated again for the mean values without four-phonon scattering and with one isotope of each element, but is held at 0.23 W/(m K).", "By the fitted force constants, the lowest optical mode at Γ is 30 cm⁻¹, moving the atoms mostly along b, with 78% of its kinetic energy on Bi and 14% on Cd; and the lowest mode of the waves that double the cell, at q = (1/2, 0, 0), is 23 cm⁻¹, moving the atoms mostly along b, with 67% of its kinetic energy on Bi and 19% on Cd. Under 40 cm⁻¹ the fit can be off by tens of cm⁻¹, and can hide a weak instability. A mode can be low because its atoms are heavy, so these shares needn't show which atom is held most loosely.", "At 300 K its phonons are strongly damped. Heat then also shifts their frequencies, which is left out, and can change the value by a third or more.", "A separate calculation of its harmonic spectrum, by frozen waves, found no imaginary mode at its own wavevectors."]}, "run_times": {"this_property": ["Drawing of randomly displaced supercells: 2 s on 4 vCPUs (AMD EPYC).", "r²SCAN single point, 62 runs: from 9 s (100 atoms, 1 k-point) to 30 s (100 atoms, 4 k-points) on 16 vCPUs, summing to 15 min.", "r²SCAN single point, 12 runs (60 atoms, 2 k-points): 18 to 22 s each on 4 vCPUs (AMD EPYC), summing to 4.0 min.", "r²SCAN DFPT permittivity and Born charges with their ground state (20 atoms, 40 k-points, further k-points of its own for the field's response): 45 s on 16 vCPUs (AMD EPYC).", "phono3py and FourPhonon, phonon Boltzmann transport with three-phonon scattering and randomly sampled four-phonon processes, after a fit of force constants to given forces (20 atoms, 325 three-phonon q-points): 3.2 min on 16 vCPUs (AMD EPYC).", "Together these used 5.2 vCPU-hours."]}}